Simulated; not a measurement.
{"formula": "Sn3F8", "space_group": "P2_1/c", "property": "large polarons", "method": {"name": "r²SCAN+rVV10, by Fröhlich's model and Feynman's solution of it, from the band masses, the Born charges and the vibrations at Γ, with the response to a field in r²SCAN", "program": "dft", "known_error": "In our tests on six simple semiconductors and halides, the electrons' coupling lay within 20% of the value that follows from measurements in five (listed by Devreese, arXiv:cond-mat/0004497) and was half of it in CuCl (whose measured phonon we took from memory), and holes, edges of d or f bands and compounds of Pb, Bi or Po weren't tested."}, "notes": ["Spin–orbit coupling is left out. Where the edge is made of the p, d or f levels of Sn, it can change a mass severalfold, and the other values change with the mass.", "Masses are in electron masses, at the polar phonons' energy from each band edge, and α is the Fröhlich coupling. The model leaves out short-range forces, which can trap a carrier whatever its α.", "Here k is in the reciprocal vectors of the cell that is given.", "The remaining notes are on the crystal's structure and ground state.", "The gap of a halide in r²SCAN+rVV10 is typically 25 to 35% too narrow, by our tests."], "caution": "Some of these results are doubtful; see the notes after them.", "values": {"electron_frohlich_coupling": 4.55, "electron_polaron_binding_meV": 184, "electron_polaron_mass_m_e": 2.5, "hole_frohlich_coupling": 8.8, "hole_polaron_binding_meV": null, "hole_polaron_mass_m_e": null, "mean_longitudinal_polar_phonon_meV": 38}, "structure": {"cell": {"a": 5.044, "b": 5.278, "c": 13.371, "beta": 112.07}, "sites": [["Sn", "2a", 0, 0, 0], ["Sn", "4e", 0.3165, 0.0501, 0.3326], ["F", "4e", 0.086, 0.1115, 0.753], ["F", "4e", 0.1114, 0.1813, 0.4458], ["F", "4e", 0.2696, 0.6917, 0.4551], ["F", "4e", 0.3052, 0.0408, 0.1441]], "relaxed_in": "r²SCAN+rVV10", "starting_structure": "a calculated one from the Materials Project"}, "ground_state": {"method": "r²SCAN+rVV10", "program": "dft", "energy_above_hull_meV_per_atom": 0, "magnetic_order": "none"}, "notes_on_the_results": {"notes": ["ε∞ is 2.96 and ε₀ is 15.2, and 1/ε∞ − 1/ε₀, as a mean over directions, is 0.266. The longitudinal polar modes that screen most lie between 16 and 74 meV. One mean stands for them only roughly.", "Electrons, at a point near k = (0, 0.33, 0): the conductivity mass is 0.74, and α uses ⟨√m⟩² = 0.75. Summed over the polar modes, α is 4.55, and with a mean phonon of 38 meV the length √(ħ/2mω) is 11.6 Å. The polaron is bound by 184 meV, and its mass is 2.5.", "Holes, at a point near k = (0.25, 0, −0.69): the conductivity mass is 2.5, and α uses ⟨√m⟩² = 2.8. Summed over the polar modes, α is 8.80, and with a mean phonon of 38 meV the length √(ħ/2mω) is 6.0 Å. The polaron is bound by 420 meV, and its mass is 290. With the band's anisotropy, the coupling is taken to add to the polaron's mass as α = 10.03 would in a round band. By direction and band, the masses run from about 1.4 to 5.4 or more, so one mass stands for them only roughly. The polaron's binding and mass count as no value, since so strongly coupled a carrier may well trap itself and hop, which a large polaron's model doesn't describe."]}, "run_times": {"this_property": ["r²SCAN+rVV10 finite-difference Γ-point phonons with their ground state (22 atoms, 32 k-points): 2.3 min on 16 vCPUs (AMD EPYC).", "r²SCAN DFPT permittivity and Born charges with their ground state (22 atoms, 32 k-points, further k-points of its own for the field's response): 28 s on 16 vCPUs (AMD EPYC).", "r²SCAN+rVV10 single point with band energies, 5 runs (22 atoms, 32 k-points): from 6 s (bands at 10 k-points) to 16 s (bands at 197 k-points) on 16 vCPUs (AMD EPYC), summing to 54 s.", "r²SCAN+rVV10 single point with band energies, 2 runs (22 atoms, 32 k-points, bands at 1 k-point): 9 to 12 s each on 4 vCPUs (AMD EPYC).", "Together these used 60 vCPU-minutes."]}}